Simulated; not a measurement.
{"formula": "Na3Cr3SnO8", "space_group": "R-3m", "property": "magnetic ground state among collinear orders", "method": {"name": "r²SCAN+U (U = 1 eV on Cr)", "program": "dft", "known_error": "On oxides and halides with a U in our tests, it told rightly whether a magnet has a net moment or is an antiferromagnet in 158 of 184, missed measured ordered moments by 0.3 μB on average, and gave an order to 10 of 11 that really have none. Its competing phases and elements may have used any of our builds. Put on one zero, their energies agreed within 0.13 meV per atom in nine of ten, but about one magnetic run in fifty ended in another state."}, "notes": ["The moments are spins alone, and a site's is that within a sphere whose radius is about 0.4 of its atom's shortest bond.", "The values with spin–orbit coupling rest on a further run, with no atom moved and the spins started along c. All the others leave it out.", "In our tests on oxides, the gap in r²SCAN with a U missed measured ones by 0.5 eV on average, and was about as often too wide as too narrow."], "caution": "Some of these results are doubtful; see the notes after them.", "structure": {"cell": {"a": 6.028, "c": 16.262}, "sites": [["Na", "9d", 0.5, 0, 0.5], ["Cr", "9e", 0.5, 0, 0], ["Sn", "3a", 0, 0, 0], ["O", "6c", 0, 0, 0.2692], ["O", "18h", 0.1644, 0.8356, 0.6015]], "relaxed_in": "r²SCAN+U (U = 1 eV on Cr)", "starting_structure": "a calculated one from the Alexandria database"}, "values": {"magnetic_order": "antiferromagnetic", "kind_of_order_is_decided_in_this_method": true, "net_moment_μB_per_formula_unit": 0.0, "site_moments_μB": {"Cr": [2.49, -2.49]}, "with_spin_orbit": {"sizes_of_spin_moments_μB": {"Cr": 2.49}}, "without_it_on_the_same_k_points": {"sizes_of_spin_moments_μB": {"Cr": 2.49}}, "list_of_orders": [{"order": "the ground state's order (spins opposed in 1/3 of the Cr–Cr pairs at 3.02 Å, 2/3 at 5.23 Å and 1/3 at 5.69 Å)", "energy_meV_per_magnetic_atom": -3.6}, {"order": "spins opposed in 2/3 of the Cr–Cr pairs at 3.02 Å, 1/3 at 5.23 Å and 1/3 at 5.69 Å", "energy_meV_per_magnetic_atom": -3.3}, {"order": "spins opposed in 2/3 of the Cr–Cr pairs at 3.02 Å, 1/3 at 5.23 Å and 2/3 at 5.69 Å", "energy_meV_per_magnetic_atom": -3.3}, {"order": "spins opposed in 2/3 of the Cr–Cr pairs at 3.02 Å, 2/3 at 5.23 Å and 1/3 at 5.69 Å", "energy_meV_per_magnetic_atom": -2.5}, {"order": "parallel spins", "energy_meV_per_magnetic_atom": 0}]}, "ground_state": {"method": "r²SCAN+U", "program": "dft", "energy_above_hull_meV_per_atom": 45}, "notes_on_the_results": {"notes": ["By their coarse meshes of k-points, the list's energies can be several meV off.", "Spins are opposed in 1/3 of the Cr–Cr pairs at 3.01 Å. The spins form (101) layers 2.5 Å apart, two up and two down.", "This is the lowest state found from eight collinear starts. The list's distances and energies, per Cr, are from rougher runs with fewer k-points, on the structure relaxed from parallel spins. With the two compared states relaxed and with the full k-points, this state lies 5.1 meV per Cr below parallel spins. The list leaves out further states, from −2.4 up.", "In its magnetic order, a distortion shifts atoms by up to 0.01 Å, which is averaged out in the structure that is given."]}}